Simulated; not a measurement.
{"formula": "Tl2OsBr6", "space_group": "I4/mmm", "property": "orbital make-up of the electronic states", "method": {"name": "r²SCAN+rVV10, with Löwdin's projections of the states", "program": "our DFT code", "known_error": "In our tests on 61 crystals, our DFT code and VASP agreed within 0.05 eV on a centre and 1 point on a share nine times in ten, but another choice of orbitals often changes a share by 10 to 60% of itself, and typically moves a centre by 0.1 eV, or by 0.3 for an early metal's d and 0.7 for a metal's p."}, "notes": ["Our DFT code projects the states on free atoms' orbitals, made orthogonal by Löwdin's method, and our own script averages over energy, so counts and shares are approximate.", "A shell's centre is the mean energy of the middle 80% of its filled states, over all its element's atoms, and its marks are the means around their 10% and 90% points. Its count includes its share of the bonds, so a formally empty shell has one too.", "Energies are from the valence-band top, and states are counted down to −12 eV, or −17 for Tl 6s, Tl 6p and Br 4p. A shell may have gaps between its marks, so its centre is a mean and needn't be a level. Weight in a distant band can pull a mark far out, and the centre too.", "The shares of the highest filled and the lowest empty state are means over any states that are degenerate with them. Those within 0.3 eV can differ, since a flatter band nearby can outweigh that state.", "The rest of the states lies in shells that aren't named, such as most elements' outer s, or in no orbital, as between the atoms. Most metals' empty p shells aren't projected on, so their neighbours' counts and shares take in part of that weight.", "These states are calculated without spin–orbit coupling, which would split Br 4p, Os 5d and Tl 6p, and could mix or swap the make-up of the band edges.", "The remaining notes are on the crystal's structure and ground state.", "Without a U, the gap in r²SCAN+rVV10 of a compound with moments on an open d shell can be several times too narrow.", "With spin–orbit coupling a gap in r²SCAN+rVV10 is usually too narrow, so it needn't be nearer the real one than the gap without.", "The magnetic orders were compared without spin–orbit coupling, which is strong on Os, and can change which is lowest.", "r²SCAN+rVV10 can choose the wrong magnetic order, or give one to a crystal that really has none."], "caution": "The crystal's structure or ground state is in some doubt; see the notes after the results.", "structure": {"cell": {"a": 7.388, "c": 9.66}, "sites": [["Tl", "4d", 0, 0.5, 0.25], ["Os", "2a", 0, 0, 0], ["Br", "4e", 0, 0, 0.2535], ["Br", "8h", 0.239, 0.239, 0]], "relaxed_in": "r²SCAN+rVV10", "starting_structure": "a calculated one, made by putting other elements into a structure from the Materials Project or the Crystallography Open Database and relaxing it with the learned potential PET-OMat"}, "values": {"filled_shells": {"Tl 6s": {"electrons_per_atom": 2.0, "centre_eV": -4.47, "lower_mark_eV": -5.8, "upper_mark_eV": -1.9}, "Tl 6p": {"electrons_per_atom": 0.8, "centre_eV": null, "lower_mark_eV": null, "upper_mark_eV": -1.4}, "Os 5d": {"electrons_per_atom": 6.3, "centre_eV": -3.35, "lower_mark_eV": -5.3, "upper_mark_eV": -0.4}, "Br 4p": {"electrons_per_atom": 5.3, "centre_eV": -2.94, "lower_mark_eV": -5.3, "upper_mark_eV": -1.4}}, "shares_within_0.3_eV_of_the_valence_band_top_percent": {"Os 5d": 60, "Br 4p": 33, "Tl 6p": 3, "Tl 6s": 3, "the rest": 1}, "shares_within_0.3_eV_of_the_conduction_band_bottom_percent": {"Os 5d": 68, "Br 4p": 27, "Tl 6p": 3, "Tl 6s": 1, "the rest": 1}, "shares_of_the_highest_filled_state_percent": {"Os 5d": 63, "Br 4p": 35, "Tl 6p": 2, "the rest": 1}, "shares_of_the_lowest_empty_state_percent": {"Os 5d": 73, "Br 4p": 21, "Tl 6p": 5, "the rest": 2}}, "ground_state": {"method": "r²SCAN+rVV10", "program": "our DFT code", "energy_above_hull_meV_per_atom": 0, "magnetic_order": "antiferromagnetic", "kind_of_order_is_decided_in_this_method": false}, "notes_on_the_results": {"notes": ["Part of Tl 6p lies far down, among the s bands, which pull its lower mark down to −15.5 eV, and can pull its centre too, which comes out at −5.46 eV, so neither is given as a value.", "The remaining notes are on the crystal's structure and ground state.", "The crystal's relaxation began in space group Fm-3m with 9 atoms in the primitive cell, and didn't keep that symmetry.", "The magnetic order is undecided, since the states that were compared may fill their orbitals differently.", "Against the structure on which the magnetic orders were first compared, the lowest one's relaxation strains the crystal by up to 4.9% and shifts atoms by up to 0.10 Å."]}, "run_times": {"this_property": ["Our DFT code, r²SCAN+rVV10 single point with density of states (18 atoms, 48 k-points, 384-point k-mesh for the density of states, spin-polarised): 48 s on 16 vCPUs (Intel Xeon)."]}}